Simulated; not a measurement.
{"formula": "KBaHgAs", "space_group": "F-43m", "property": "refractive index and optical absorption", "method": {"name": "r²SCAN+rVV10 by independent particles, moved to HSE06's gap, without excitons, local fields, phonons or spin–orbit coupling", "program": "dft", "known_error": "In our tests on 54 crystals with direct gaps over 1.2 eV, it missed the refractive index measured below the gap by 3% on average, while Abbe numbers were about a quarter too high, and absorption near the edge was often only half the measured."}, "notes": ["The onsets share the error of HSE06's gap. In our tests on 150 semiconductors to which it gave 1 to 4 eV, HSE06 missed the measured gap by 0.3 eV on average, and was up to about 1 eV too narrow in ionic ones.", "Coordinates of k are in the reciprocal axes of the conventional cell.", "The remaining notes are on the crystal's structure and ground state.", "Without spin–orbit coupling, a narrow gap in r²SCAN+rVV10 of a compound of Sb, Te, Hg or Tl can be too wide as well as too narrow."], "caution": "Some of these results are doubtful; see the notes after them.", "structure": {"cell": {"a": 7.945}, "sites": [["K", "4a", 0, 0, 0], ["Ba", "4b", 0.5, 0.5, 0.5], ["Hg", "4c", 0.25, 0.25, 0.25], ["As", "4d", 0.75, 0.75, 0.75]], "relaxed_in": "r²SCAN+rVV10", "starting_structure": "a calculated one from the Alexandria database"}, "values": {"refractive_index_at_long_wavelengths": 3.72, "electronic_permittivity": 13.8, "refractive_index_at_589_nm": 3.62, "abbe_number": null, "onset_of_direct_absorption_at_1_per_μm_eV": 1.55, "onset_above_band_gap_eV": 0.44, "onset_of_direct_absorption_at_10_per_μm_eV": 1.55, "direct_absorption_at_589_nm_per_μm": 45, "efficiency_of_an_ideal_solar_cell_0.5_μm_thick_by_direct_absorption_percent": 20.2}, "ground_state": {"method": "r²SCAN+rVV10", "program": "dft", "energy_above_hull_meV_per_atom": 40, "magnetic_order": "none"}, "notes_on_the_results": {"notes": ["Every transition is moved up by 0.23 eV, which makes the least direct gap 1.55 eV, as in HSE06. The band gap in HSE06 is 1.11 eV, and without phonons nothing is absorbed between the two.", "The transition across r²SCAN+rVV10's least direct gap, at a point near k = (0.44, 0, 0), is allowed: its Kane energy 2|p|²/m is 5.04 eV, as a mean over polarisations.", "Up to 9 eV, the mean ε₂, smoothed by 0.1 eV, has 5 peaks, of which the lowest in energy and the most prominent are 29 at 1.8 eV, 25 at 2.4 eV, 2.0 at 5.3 eV and 6.8 at 6.9 eV.", "Light of 589 nm lies above the direct gap, so the index there is the real part of a complex one, which we haven't tested and which can change fast with the wavelength. The index doesn't rise from 656 nm to 486, where it is 3.90 and 3.05, so it has no Abbe number.", "Sunlight (AM1.5G) offers 44.0 mA/cm² above the band gap of 1.11 eV, of which a film 500 nm thick on a mirror, with no reflection at its front, absorbs 27.3 by direct transitions. With only the radiative loss of a perfect absorber with that gap, a film's efficiency would be 20.2%. With so indirect a gap a real film also absorbs with a phonon's help, as silicon does, and could be far more efficient.", "Spin–orbit coupling, which is left out, narrows the least direct gap by 0.33 eV, and may move the onsets by as much. A solar cell's efficiency could be far from this one."]}, "run_times": {"this_property": ["HSE06 single point with band energies (4 atoms, 5×5×5 k-mesh, bands at 4 k-points): 19 s on 16 vCPUs (Intel Xeon).", "r²SCAN+rVV10 single point with independent-particle optics (4 atoms, 5×5×5 k-mesh, 55 bands, k·p interpolation between the k-points): 27 s on 4 vCPUs (Intel Xeon).", "r²SCAN+rVV10 single point with independent-particle optics (4 atoms, 5×5×5 k-mesh, 1 k-point for the optics, 13 empty bands): 16 s on 4 vCPUs (Intel Xeon).", "Together these used 7.9 vCPU-minutes."]}}